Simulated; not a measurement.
{"formula": "LiY2CrO6", "space_group": "P2_1/c", "property": "refractive index and optical absorption", "method": {"name": "r²SCAN+U by independent particles, moved to HSE06's gap, without excitons, local fields, phonons or spin–orbit coupling", "program": "dft", "known_error": "We have no test on magnets, and in our tests on 54 other crystals with direct gaps over 1.2 eV, it missed the refractive index measured below the gap by 3% on average."}, "notes": ["The onsets share the error of HSE06's gap. In our tests on 44 magnetic insulators of 3d metals, HSE06 missed the measured gap, mostly an edge of absorption, by 0.7 eV on average, and was usually too wide.", "Coordinates of k are in the reciprocal axes of the conventional cell.", "The remaining notes are on the crystal's structure and ground state.", "r²SCAN+U can choose the wrong magnetic order, or give one to a crystal that really has none."], "caution": "Some of these results are doubtful; see the notes after them.", "values": {"refractive_index_at_long_wavelengths": 2.41, "electronic_permittivity": 5.79, "refractive_index_at_589_nm": 2.86, "refractive_index_at_589_nm_by_polarisation": {"at 26° from a": 2.65, "at 60° from c": 2.95, "along b": 2.96}, "birefringence_at_long_wavelengths": 0.166, "birefringence_at_589_nm": 0.312, "abbe_number": null, "onset_of_direct_absorption_at_1_per_μm_eV": 2.16, "onset_above_band_gap_eV": 0.1, "onset_of_direct_absorption_at_10_per_μm_eV": 2.32, "direct_absorption_at_589_nm_per_μm": 0, "efficiency_of_an_ideal_solar_cell_0.5_μm_thick_by_direct_absorption_percent": 18.2}, "structure": {"cell": {"a": 5.185, "b": 5.562, "c": 8.951, "beta": 124.18}, "sites": [["Li", "2a", 0, 0, 0], ["Y", "4e", 0.2272, 0.0788, 0.7454], ["Cr", "2d", 0.5, 0, 0.5], ["O", "4e", 0.1511, 0.1787, 0.4494], ["O", "4e", 0.2807, 0.7182, 0.4456], ["O", "4e", 0.3616, 0.0339, 0.2571]], "relaxed_in": "r²SCAN+U (U = 1 eV on Cr)", "starting_structure": "a guess, made by putting other elements into a known structure and scaling its cell"}, "ground_state": {"method": "r²SCAN+U", "program": "dft", "energy_above_hull_meV_per_atom": 72, "magnetic_order": "ferromagnetic"}, "notes_on_the_results": {"notes": ["Every transition is moved up by 1.50 eV, which makes the least direct gap 2.16 eV, as in HSE06. The band gap in HSE06 is 2.07 eV, and without phonons nothing is absorbed between the two.", "The transition across r²SCAN+U's least direct gap, at the zone-boundary point k = (0.5, 0, 0), is forbidden or nearly so: its Kane energy 2|p|²/m is under 0.01 eV. No transition at that point up to 3.0 eV higher has a mean Kane energy of 1 eV.", "Some polarisation reaches 1 per μm at 2.16 eV, and at 2.25 eV all of them do, a spread of 0.09 eV. The first polarisation lies along b and the last at 4° from a, 90° apart.", "Up to 9 eV, the mean ε₂, smoothed by 0.1 eV, has 6 peaks, of which the lowest in energy and the most prominent are 3.5 at 2.5 eV, 5.0 at 3.1 eV, 4.6 at 4.2 eV and 5.5 at 6.9 eV.", "The mean index doesn't rise from 656 nm to 486, where it is 2.67 and 2.51, so it has no Abbe number.", "Sunlight (AM1.5G) offers 13.1 mA/cm² above the band gap of 2.07 eV, of which a film 500 nm thick on a mirror, with no reflection at its front, absorbs 11.2 by direct transitions. With only the radiative loss of a perfect absorber with that gap, a film's efficiency would be 18.2%. That is as uncertain as the absorption near the edge.", "The shift exceeds the gap that it corrects, so the strength of the absorption near the edge is uncertain. Where that absorption is strong, the index is uncertain too, even at long wavelengths. In a magnet one shift for all transitions is crude, and those within an ion's own shell, which colour many such crystals, are missing.", "The remaining notes are on the crystal's structure and ground state.", "In our tests on oxides of tetravalent or pentavalent Cr, so narrow a gap in r²SCAN with a U was typically a quarter of HSE06's. So it may be several times too narrow, though the only one that we could set against measurement was too wide."]}, "run_times": {"this_property": ["HSE06 single point with band energies (20 atoms, 36 k-points, bands at 12 k-points, spin-polarised): 2.1 min on 16 vCPUs (Intel Xeon).", "r²SCAN+U single point with independent-particle optics (20 atoms, 240 k-points, 157 bands, k·p interpolation between the k-points, spin-polarised): 74 s on 16 vCPUs (AMD EPYC).", "r²SCAN+U single point with independent-particle optics (20 atoms, 240 k-points, 1 k-point for the optics, 55 empty bands, spin-polarised): 60 s on 16 vCPUs (Intel Xeon).", "Together these used 69 vCPU-minutes."]}}